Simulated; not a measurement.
{"formula": "Cd4Te2SeS", "space_group": "I-42m", "property": "Seebeck coefficient against doping and temperature", "of": {"carriers": "electrons"}, "method": {"name": "Boltzmann equation at a constant relaxation time, on HSE06's bands with spin–orbit coupling, as our own script fitted them to its levels and r²SCAN's", "program": "The DFT code and BoltzTraP2 26.3.1", "known_error": "In our tests on 16 doped crystals with gaps under 1 eV in r²SCAN, it missed 66 measured coefficients by 20 μV/K in the median, and nine in ten by under 70."}, "notes": ["BoltzTraP2 interpolated the bands from 95 k-points that symmetry leaves distinct, and misses further points near the edges by about 1 meV.", "Each mass is that of one parabolic band with as many electrons and the same conductivity or Seebeck coefficient.", "The values without an axis are for grains of all orientations side by side.", "While one sign of carrier conducts, the coefficient depends on how the relaxation time changes with energy, and not on its length. The second set of values has scattering in proportion to the density of states, which in doped crystals missed measurements by more, nearly always falling short, and sometimes had the wrong sign.", "The highest power factor is sought among the dopings of 10¹⁷ to 10²¹ per cm³ that give the coefficient the carriers' own sign, and leave the Fermi level within 0.5 eV of the gap.", "Doping only moves the Fermi level in the static crystal's bands, which is crude at 10²¹ per cm³. Phonon drag and polarons are left out, and whether the crystal can be so doped or so heated isn't calculated.", "The remaining notes are on the crystal's structure and ground state.", "Without spin–orbit coupling, a narrow gap in r²SCAN+rVV10 of a compound of Sb, Te, Hg or Tl can be too wide as well as too narrow.", "With spin–orbit coupling a gap in r²SCAN+rVV10 is usually too narrow, so it needn't be nearer the real one than the gap without."], "caution": "Some of these results are doubtful; see the notes after them.", "values": {"net_doping_per_cm3": [1e+18, 1e+19, 1e+20, 1e+21], "seebeck_coefficient_microvolt_per_K": {"300 K": [-224, -78, -22, null], "600 K": [-315, -140, -45, null], "900 K": [-372, -188, -66, null]}, "seebeck_coefficient_with_scattering_by_density_of_states_microvolt_per_K": {"300 K": [-174, -43, -4, null], "600 K": [-257, -89, -10, null], "900 K": [-309, -128, -18, null]}, "seebeck_coefficient_by_axis_microvolt_per_K": {"a": {"300 K": [-224, -77, -22, null], "600 K": [-314, -140, -44, null], "900 K": [-372, -188, -66, null]}, "c": {"300 K": [-225, -78, -22, null], "600 K": [-316, -141, -45, null], "900 K": [-373, -189, -67, null]}}, "conductivity_over_relaxation_time_1e18_per_ohm_m_s": {"300 K": [0.22, 2.0, 13, null], "600 K": [0.2, 1.9, 13, null], "900 K": [0.19, 1.8, 13, null]}, "conductivity_over_relaxation_time_by_axis_1e18_per_ohm_m_s": {"a": {"300 K": [0.22, 1.9, 13, null], "600 K": [0.2, 1.8, 13, null], "900 K": [0.18, 1.7, 12, null]}, "c": {"300 K": [0.23, 2.1, 14, null], "600 K": [0.21, 2.0, 14, null], "900 K": [0.19, 1.8, 13, null]}}, "undoped_seebeck_coefficient_microvolt_per_K": {"600 K": -674, "900 K": -457}, "undoped_seebeck_coefficient_with_scattering_by_density_of_states_microvolt_per_K": {"600 K": -973, "900 K": -660}, "undoped_seebeck_coefficient_by_axis_microvolt_per_K": {"a": {"600 K": -619, "900 K": -423}, "c": {"600 K": -787, "900 K": -527}}, "undoped_conductivity_over_relaxation_time_1e18_per_ohm_m_s": {"600 K": 3.2e-05, "900 K": 0.0028}, "undoped_conductivity_over_relaxation_time_by_axis_1e18_per_ohm_m_s": {"a": {"600 K": 3.3e-05, "900 K": 0.0028}, "c": {"600 K": 3.2e-05, "900 K": 0.0028}}, "undoped_carriers_of_each_sign_per_cm3": {"600 K": 130000000000000.0, "900 K": 1.3e+16}, "fermi_level_above_the_conduction_band_bottom_eV": {"300 K": [0.01, 0.13, 0.48, null], "600 K": [-0.05, 0.11, 0.47, null], "900 K": [-0.14, 0.07, 0.46, null]}, "conductivity_mass_in_electron_masses": {"300 K": [0.13, 0.14, 0.21, null], "600 K": [0.14, 0.15, 0.22, null], "900 K": [0.15, 0.16, 0.22, null]}, "seebeck_mass_in_electron_masses": {"300 K": [0.12, 0.13, 0.16, null], "600 K": [0.12, 0.13, 0.16, null], "900 K": [0.13, 0.13, 0.16, null]}, "highest_power_factor_over_relaxation_time_1e10_W_per_m_K2_s": {"300 K": 1.3, "600 K": 3.7, "900 K": 6.7}, "doping_at_that_power_factor_per_cm3": {"300 K": 3e+18, "600 K": 1e+19, "900 K": 2e+19}, "seebeck_coefficient_at_that_power_factor_microvolt_per_K": {"300 K": -136, "600 K": -136, "900 K": -135}, "gap_of_these_bands_eV": 1.16}, "structure": {"cell": {"a": 6.262, "c": 12.422}, "sites": [["Cd", "8i", 0.2426, 0.2426, 0.3871], ["Te", "4d", 0, 0.5, 0.25], ["Se", "2a", 0, 0, 0], ["S", "2b", 0, 0, 0.5]], "relaxed_in": "r²SCAN+rVV10", "starting_structure": "a calculated one from the Alexandria database"}, "ground_state": {"method": "r²SCAN+rVV10", "program": "dft", "energy_above_hull_meV_per_atom": 26, "magnetic_order": "none"}, "notes_on_the_results": {"notes": ["The bands are r²SCAN's, corrected by a fit to HSE06's own levels at 35 k-points. Near the edges the fit misses a point that is left out of it by about 1 meV, on average.", "The bands have a gap of 1.16 eV, against a gap of 0.77 eV in r²SCAN with spin–orbit coupling.", "Within 0.3 eV of their bottom, the conduction bands have minima at Γ (one valley).", "The undoped values hang on the gap, and the coefficient above all on the assumption that electrons and holes have the same relaxation time. At 600 and 900 K they hold only for a perfect crystal, since a real one's defects can outnumber so few carriers. At 600 K the coefficient can be tens of μV/K off, since the sums count no state over 18 kT from the Fermi level. At 300 K the gap is too wide for the sums to give them.", "A null Seebeck coefficient at one doping is where the Fermi level would lie over 0.5 eV beyond the gap, which wasn't calculated."]}, "run_times": {"this_property": ["r²SCAN single point, 2 runs (8 atoms): 8 s (36 k-points) and 11 s (147 k-points) on 4 vCPUs (Intel Xeon).", "r²SCAN single point with band energies, 2 runs (8 atoms, 5×5×5 k-mesh): 9 s (bands at 3 k-points) and 32 s (bands at 61 k-points) on 4 vCPUs (Intel Xeon).", "r²SCAN+SOC single point with band energies, 4 runs (8 atoms, 75 k-points): from 18 s (bands at 17 k-points) to 39 s (bands at 59 k-points) on 16 vCPUs (AMD EPYC), summing to 97 s.", "r²SCAN+SOC single point with band energies (8 atoms, 75 k-points, bands at 5 k-points): 45 s on 4 vCPUs (AMD EPYC).", "Gaussian-process model of a hybrid's correction to the bands, 3 runs: 1 s each on 4 vCPUs (Intel Xeon), summing to 3 s.", "HSE06+SOC single point with band energies, 2 runs (8 atoms, 16 k-points, light settings): 4.3 min (bands at 12 k-points) and 6.5 min (bands at 18 k-points) on 16 vCPUs (AMD EPYC).", "BoltzTraP2, band interpolation and Boltzmann transport (8 atoms, 8 bands, 95 irreducible k-points): 6 s on 4 vCPUs (Intel Xeon).", "BoltzTraP2, band interpolation and search for valleys (8 atoms, 8 bands, 95 irreducible k-points): 7 s on 4 vCPUs (Intel Xeon).", "Together these used 3.4 vCPU-hours."]}}